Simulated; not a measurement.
{"series": "Reductive elimination of H–Et from MHEt, in the gas", "what_changes": "the central atom, M", "about": "These values are gathered from the members' own records, and the series may have further members that aren't given here. A pair of members is compared in the methods that have both. The methods disagree on it if two put it in opposite orders, each by more than any stated margin, and it's otherwise too close to tell if one is within that margin. Signs are counted likewise. A percentage is null where the mean size is within the margin. Agreement between methods doesn't show that they're right.", "quantities": [{"quantity": "the reaction's enthalpy at 298 K, in kJ/mol", "methods_and_checks": ["Single points, in Gaussian bases, on PBE0-D3(BJ) structures, with shared vibrational and spin–orbit terms. CCSD(T) is in a triple-zeta basis, with MP2's correction to quadruple zeta. A member may never have been made. The check that follows covers only the members that are marked as within it. On 16 measured enthalpies of reductive elimination (of H2, CH4, SiH4 or a halogen, mostly from groups 13 and 14), ωB97M-V is off by a mean of 11 kJ/mol (3.7%), and passes the marks that were set beforehand."], "members": [{"member": "ZnHEt", "ωB97M-V": -47.3, "PBE0-D3(BJ)": -46.0, "r²SCAN-D4": -31.1, "ωB97M(2)": -44.6, "CCSD(T)": -36.2}, {"member": "SeHEt", "ωB97M-V": 147.2, "PBE0-D3(BJ)": 160.3, "r²SCAN-D4": 159.7, "ωB97M(2)": 156.1, "CCSD(T)": 151.0}, {"member": "TeHEt", "note": "Te has a degenerate ground state, whose spin–orbit lowering (about 27 kJ/mol to first order) is treated only roughly, and may be missed in part or wholly. Every method shares that error.", "ωB97M-V": 61.6, "PBE0-D3(BJ)": 75.0, "r²SCAN-D4": 69.2, "ωB97M(2)": 70.9, "CCSD(T)": 68.4}], "agreement": {"margin": 4.0, "all methods": {"on_each_member's_sign": {"agree": 3, "disagree": 0}, "on_each_pair's_order": {"agree": 3, "disagree": 0}}, "PBE0-D3(BJ) against ωB97M-V": {"on_each_member's_sign": {"agree": 3, "disagree": 0}, "on_each_pair's_order": {"agree": 3, "disagree": 0}, "mean_difference": 9.27, "mean_absolute_difference_as_percent_of_the_mean_size": 10.9, "mean_absolute_difference_in_changes_between_members_as_percent_of_their_mean_size": 6.2}, "r²SCAN-D4 against ωB97M-V": {"on_each_member's_sign": {"agree": 3, "disagree": 0}, "on_each_pair's_order": {"agree": 3, "disagree": 0}, "mean_difference": 12.1, "mean_absolute_difference_as_percent_of_the_mean_size": 14.2, "mean_absolute_difference_in_changes_between_members_as_percent_of_their_mean_size": 4.4}, "ωB97M(2) against ωB97M-V": {"on_each_member's_sign": {"agree": 3, "disagree": 0}, "on_each_pair's_order": {"agree": 3, "disagree": 0}, "mean_difference": 6.97, "mean_absolute_difference_as_percent_of_the_mean_size": 8.2, "mean_absolute_difference_in_changes_between_members_as_percent_of_their_mean_size": 3.4}, "CCSD(T) against ωB97M-V": {"on_each_member's_sign": {"agree": 3, "disagree": 0}, "on_each_pair's_order": {"agree": 3, "disagree": 0}, "mean_difference": 7.23, "mean_absolute_difference_as_percent_of_the_mean_size": 8.5, "mean_absolute_difference_in_changes_between_members_as_percent_of_their_mean_size": 3.8}}}]}